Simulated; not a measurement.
{"formula": "C", "crystal": "diamond", "space_group": "Fd-3m", "property": "how much a point defect lowers the lattice thermal conductivity", "of": {"defect": "Mg on C's site", "site": "8a (0.125, 0.125, 0.125)", "charge": 0, "unpaired_electrons": 2, "guest's_distance_from_that_site_in_r²SCAN_Å": 0.02, "masses_amu": {"Mg": 24.3, "C": 12.0}, "1e20_per_cm3_as_percent_of_the_atoms": 0.056}, "series": ["Defects on C's site in diamond, at a charge of 0, as scatterers of heat", "Mg on C's site in diamond, at each charge, as a scatterer of heat", "Mg on C's site in different crystals, at a charge of 0, as a scatterer of heat"], "method": {"programs": "VASP 6.6.1 for the forces, phono3py 4.13 for three-phonon scattering and the Boltzmann equation, FourPhonon 1.3 for four-phonon scattering, and our own scripts for the sum over the three lowest branches, isotope scattering (by Tamura's formula), relaxations, force constants and T-matrix", "steps": ["The defect's spin and starting structure were taken from a separate search of ours in VASP, among several structures. By that search's energies in r²SCAN, set against HSE06's band edges, this is its stable charge for Fermi levels from 1.48 to 2.25 eV above the valence-band top, in a gap of 5.3 eV.", "It was relaxed in r²SCAN in supercells of 64 and 216 sites, and from r²SCAN's structure in HSE06 and in PBEsol in 64, each at that method's own lattice constants, with its spin held. Its distances and stretching constants are given for the large supercell in r²SCAN, and for the small one in the other two. ", "In each of those, force constants were calculated for the guest and its first neighbours, and for any far-moved or spin-bearing atoms and their neighbours, by moves of ±0.02 Å, with symmetry used for equivalent atoms. In r²SCAN's small supercell that was done for the nearest 17 atoms, out to about the second neighbours, and every method takes the outer ones' part from there. HSE06 and PBEsol take the change from the small supercell to the large one from r²SCAN. Further out, to about 7 Å, the change in the force constants comes from the defect's strain and the pure crystal's third-order constants.", "Each phonon's rate of scattering is the T-matrix's, which holds to all orders for one defect in an endless crystal (after Mingo and others, 2010). It's averaged over the defect's orientations, multiplied by the concentration, and added to the phonon's other rates. A rate that is given for a frequency is a weighted mean over the phonons within about 12% of it, each scaled to it as the fourth power (or within about 20% and as the square, for the pure crystal's). So near a sharp resonance it can be far from the rate at that very frequency. Mass and bonds interfere, so their separate parts don't add up to the whole. A resonance here is a frequency at which one scattering channel's phase shift rises through an odd multiple of π/2, where that channel scatters as strongly as it can. It may be sharp or very broad, and is counted only if the shift goes on by at least 0.1π before it falls back. The shifts are found with the crystal's spectrum smoothed over about 0.2% of its highest frequency, so a resonance that needs a sharper feature of that spectrum, such as a flat band's edge, isn't counted. In 200 tests on coarser grids of frequencies and wavevectors, 96% gave the same result within 3%. In the others the lowest resonance moved by up to 60%, or was found on only one grid.", "The pure crystal was relaxed in each method, at 0 K and with no thermal expansion. HSE06's was relaxed in r²SCAN with the hybrid's change in the forces and stress added, as found in a supercell of 64 atoms.", "Its harmonic force constants come from moving each atom by ±0.02 Å, in r²SCAN in a supercell of 216 atoms. HSE06's and PBEsol's are those, plus the method's own difference from r²SCAN in 64 atoms. Each supercell has one k-point, away from Γ, and a cutoff of 420 eV.", "Its third- and fourth-order constants were fitted to the forces in small, randomly shaken supercells, in r²SCAN and in PBEsol. HSE06 has no fit of its own. It takes r²SCAN's, with the third order multiplied by 1.06, the ratio of the two methods' cubic forces in one shaken supercell.", "The conductivity is the lattice's alone, with three-phonon, four-phonon and natural isotope scattering, and is a mean over directions unless one is named. Relaxation times were summed over a mesh of 29,791 wavevectors, except in the three lowest branches, which our own script summed over 6,000 distinct ones that crowd towards Γ. There the three- and four-phonon rates are interpolated, with the three-phonon ones near Γ calculated on meshes two and four times as fine. For longer waves than were calculated, both are taken to fall as the square of the frequency. What the full solution of the Boltzmann equation adds to the relaxation times' result was taken from a mesh of 9,261 wavevectors, and the tunnelling between branches was added."], "known_error": "This method missed our pass mark against measurements at 300 K. For 11 impurities that give few free carriers, r²SCAN's added thermal resistivity is typically off by a factor of 1.6, either way, where the mark was 1.5. The worst three are off by 2.5 to 3, and the conductivity itself typically by 22%. Of 21 pairs of their samples that differ clearly, 15 are in the right order. A twelfth impurity gave no result. The change in the force constants is cut off beyond the nearest atoms, in every method alike. Against r²SCAN's own forces for a frozen sound wave, on ten dopants, that put the bonds' part of the scattering off by about 10% in the middle of the acoustic band, and by a typical factor of 1.5 (2.7 at worst) at the lowest frequencies tested, either way. Against published calculations of 12 defects, r²SCAN's added resistivity is within 40% for nine. For three shallow dopants it's about two to four times smaller than theirs, which we haven't explained."}, "results": {"r²SCAN": {"mean_conductivity_at_300_K_W_per_m_K": {"pure": 2250, "1e17 per cm³": 2200, "1e18 per cm³": 1930, "1e19 per cm³": 1060, "1e20 per cm³": 272, "1e21 per cm³": 56.8}, "defects_per_cm3_that_lower_it_by": {"a tenth": 6.1e+17, "half": 8.6e+18}, "with_1e20_defects_per_cm3": {"fall_at_300_K_percent": 88, "added_thermal_resistivity_at_300_K_m_K_per_kW": 3.2, "conductivity_at_300_K_with_part_of_the_scattering_W_per_m_K": {"the change of mass alone": 1130, "the change of the bonds alone": 281}, "other_conductivities_W_per_m_K": {"at 200 K": {"pure": 4770, "with_defects": 302}, "at 400 K": {"pure": 1540, "with_defects": 285}, "at 600 K": {"pure": 964, "with_defects": 287}, "with boundaries that limit free paths to 20 nm, at 300 K": {"pure": 77.9, "with_defects": 54.9}, "with boundaries that limit free paths to 100 nm, at 300 K": {"pure": 314, "with_defects": 122}, "with boundaries that limit free paths to 1000 nm, at 300 K": {"pure": 1220, "with_defects": 189}}, "below_which_half_of_the_heat_is_carried_by_relaxation_times_at_300_K": {"frequency_THz": {"pure": 14}, "free_path_nm": {"pure": 500}}, "mean_scattering_rates_of_phonons_at_300_K_per_ns": {"4 THz": {"by_the_defects": 200, "by_their_mass_alone": 0.047, "by_their_bonds_alone": 1300, "in_the_pure_crystal": 4.3}, "6 THz": {"by_the_defects": 30, "by_their_mass_alone": 0.27, "by_their_bonds_alone": 36, "in_the_pure_crystal": 8.7}, "8 THz": {"by_the_defects": 220, "by_their_mass_alone": 1.0, "by_their_bonds_alone": 66, "in_the_pure_crystal": 13}, "12 THz": {"by_the_defects": 280, "by_their_mass_alone": 10, "by_their_bonds_alone": 380, "in_the_pure_crystal": 19}, "16 THz": {"by_the_defects": 240, "by_their_mass_alone": 64, "by_their_bonds_alone": 250, "in_the_pure_crystal": 21}, "24 THz": {"by_the_defects": 170, "by_their_mass_alone": 49, "by_their_bonds_alone": 170, "in_the_pure_crystal": 40}}}, "lowest_resonance": {"frequency_THz": 3.4}, "the_guest's_neighbours": [{"to": "1 C", "distance_Å": 1.83, "stretching_constant_eV_per_Å2": 25.7}, {"to": "3 C", "distance_Å": 1.86, "stretching_constant_eV_per_Å2": 16.4}], "C's_neighbours_in_the_pure_crystal": [{"to": "4 C", "distance_Å": 1.54, "stretching_constant_eV_per_Å2": 13.8}], "principal_stiffnesses_against_moving_that_atom_alone_eV_per_Å2": {"Mg": [23.1, 23.1, 31.0], "C in the pure crystal": [46.2, 46.2, 46.2]}}, "HSE06": {"mean_conductivity_at_300_K_W_per_m_K": {"pure": 2510, "1e17 per cm³": 2450, "1e18 per cm³": 2130, "1e19 per cm³": 1160, "1e20 per cm³": 306, "1e21 per cm³": 68.6}, "defects_per_cm3_that_lower_it_by": {"a tenth": 5.7e+17, "half": 8.3e+18}, "with_1e20_defects_per_cm3": {"fall_at_300_K_percent": 88, "added_thermal_resistivity_at_300_K_m_K_per_kW": 2.9, "conductivity_at_300_K_with_part_of_the_scattering_W_per_m_K": {"the change of mass alone": 1280, "the change of the bonds alone": 315}, "other_conductivities_W_per_m_K": {"at 200 K": {"pure": 5440, "with_defects": 368}, "at 400 K": {"pure": 1700, "with_defects": 315}, "at 600 K": {"pure": 1060, "with_defects": 318}, "with boundaries that limit free paths to 20 nm, at 300 K": {"pure": 79.3, "with_defects": 56.5}, "with boundaries that limit free paths to 100 nm, at 300 K": {"pure": 323, "with_defects": 128}, "with boundaries that limit free paths to 1000 nm, at 300 K": {"pure": 1300, "with_defects": 200}}, "below_which_half_of_the_heat_is_carried_by_relaxation_times_at_300_K": {"frequency_THz": {"pure": 14}, "free_path_nm": {"pure": 580}}, "mean_scattering_rates_of_phonons_at_300_K_per_ns": {"4 THz": {"by_the_defects": 1100, "by_their_mass_alone": 0.045, "by_their_bonds_alone": 1200, "in_the_pure_crystal": 3.3}, "6 THz": {"by_the_defects": 29, "by_their_mass_alone": 0.26, "by_their_bonds_alone": 43, "in_the_pure_crystal": 6.9}, "8 THz": {"by_the_defects": 190, "by_their_mass_alone": 0.97, "by_their_bonds_alone": 62, "in_the_pure_crystal": 11}, "12 THz": {"by_the_defects": 300, "by_their_mass_alone": 9.3, "by_their_bonds_alone": 390, "in_the_pure_crystal": 17}, "16 THz": {"by_the_defects": 240, "by_their_mass_alone": 61, "by_their_bonds_alone": 250, "in_the_pure_crystal": 19}, "24 THz": {"by_the_defects": 170, "by_their_mass_alone": 48, "by_their_bonds_alone": 170, "in_the_pure_crystal": 38}}}, "lowest_resonance": {"frequency_THz": 3.8}, "the_guest's_neighbours": [{"to": "1 C", "distance_Å": 1.82, "stretching_constant_eV_per_Å2": 26.4}, {"to": "3 C", "distance_Å": 1.85, "stretching_constant_eV_per_Å2": 21.1}], "C's_neighbours_in_the_pure_crystal": [{"to": "4 C", "distance_Å": 1.53, "stretching_constant_eV_per_Å2": 15.6}], "principal_stiffnesses_against_moving_that_atom_alone_eV_per_Å2": {"Mg": [23.2, 23.2, 31.8], "C in the pure crystal": [48.9, 48.9, 48.9]}}, "PBEsol": {"mean_conductivity_at_300_K_W_per_m_K": {"pure": 2220, "1e17 per cm³": 2160, "1e18 per cm³": 1880, "1e19 per cm³": 1040, "1e20 per cm³": 286, "1e21 per cm³": 66.7}, "defects_per_cm3_that_lower_it_by": {"a tenth": 5.4e+17, "half": 8.6e+18}, "with_1e20_defects_per_cm3": {"fall_at_300_K_percent": 87, "added_thermal_resistivity_at_300_K_m_K_per_kW": 3.0, "conductivity_at_300_K_with_part_of_the_scattering_W_per_m_K": {"the change of mass alone": 1150, "the change of the bonds alone": 288}, "other_conductivities_W_per_m_K": {"at 200 K": {"pure": 4770, "with_defects": 358}, "at 400 K": {"pure": 1510, "with_defects": 291}, "at 600 K": {"pure": 934, "with_defects": 289}, "with boundaries that limit free paths to 20 nm, at 300 K": {"pure": 79.5, "with_defects": 56.4}, "with boundaries that limit free paths to 100 nm, at 300 K": {"pure": 319, "with_defects": 126}, "with boundaries that limit free paths to 1000 nm, at 300 K": {"pure": 1210, "with_defects": 188}}, "below_which_half_of_the_heat_is_carried_by_relaxation_times_at_300_K": {"frequency_THz": {"pure": 14}, "free_path_nm": {"pure": 490}}, "mean_scattering_rates_of_phonons_at_300_K_per_ns": {"4 THz": {"by_the_defects": 97, "by_their_mass_alone": 0.05, "by_their_bonds_alone": 63, "in_the_pure_crystal": 4.1}, "6 THz": {"by_the_defects": 110, "by_their_mass_alone": 0.29, "by_their_bonds_alone": 360, "in_the_pure_crystal": 8.2}, "8 THz": {"by_the_defects": 510, "by_their_mass_alone": 1.1, "by_their_bonds_alone": 140, "in_the_pure_crystal": 13}, "12 THz": {"by_the_defects": 220, "by_their_mass_alone": 11, "by_their_bonds_alone": 320, "in_the_pure_crystal": 19}, "16 THz": {"by_the_defects": 220, "by_their_mass_alone": 64, "by_their_bonds_alone": 230, "in_the_pure_crystal": 22}, "24 THz": {"by_the_defects": 160, "by_their_mass_alone": 46, "by_their_bonds_alone": 160, "in_the_pure_crystal": 42}}}, "lowest_resonance": {"frequency_THz": 4.8}, "the_guest's_neighbours": [{"to": "1 C", "distance_Å": 1.83, "stretching_constant_eV_per_Å2": 24.7}, {"to": "3 C", "distance_Å": 1.86, "stretching_constant_eV_per_Å2": 20.3}], "C's_neighbours_in_the_pure_crystal": [{"to": "4 C", "distance_Å": 1.54, "stretching_constant_eV_per_Å2": 14.2}], "principal_stiffnesses_against_moving_that_atom_alone_eV_per_Å2": {"Mg": [22.2, 22.2, 30.0], "C in the pure crystal": [45.1, 45.1, 45.1]}}}, "agreement": "At 300 K, 1e20 of these defects per cm³ lower the mean conductivity by 88% in r²SCAN, 88% in HSE06 and 87% in PBEsol. So the methods agree closely on the added resistivity, whose largest value is 1.12 times the smallest. Beside that of the C that it replaces, the guest's mean stiffness is 44% lower in r²SCAN, 47% lower in HSE06 and 45% lower in PBEsol. In every method the change of the bonds alone scatters more than that of mass. The lowest resonance is at 3.4 THz in r²SCAN, 3.8 THz in HSE06 and 4.8 THz in PBEsol.", "structure": {"host": {"cell_in_Å": {"r²SCAN": {"a": 3.561}, "HSE06": {"a": 3.543}, "PBEsol": {"a": 3.555}}, "sites_in_r²SCAN": [["C", "8a", 0.125, 0.125, 0.125]], "origin_choice": 2, "starting_structure": "a measured one from the Crystallography Open Database"}, "the_guest's_place_in_r²SCAN_as_fractions_of_the_cell": [0.128, 0.122, 0.122], "nearby_atoms_in_r²SCAN_in_Å_from_the_guest_with_x_along_a_and_y_in_the_plane_of_a_and_b": [["Mg", 0.0, 0.0, 0.0], ["C", -1.06, 1.06, 1.06], ["C", 1.07, -1.07, 1.08], ["C", 1.07, 1.08, -1.07], ["C", -1.08, -1.07, -1.07], ["C", -0.02, -1.81, -1.81], ["C", -1.81, -1.79, 0.0], ["C", 1.79, 1.81, 0.0], ["C", 1.81, 0.02, -1.81], ["C", 0.0, 1.81, -1.79], ["C", -1.81, 0.0, -1.79], ["C", 0.0, -1.79, 1.81], ["C", 1.81, -1.81, 0.02], ["C", 1.79, 0.0, 1.81], ["C", -0.04, 1.83, 1.82], ["C", -1.83, 0.04, 1.82], ["C", -1.82, 1.83, 0.04]]}, "notes": {"on all the methods": ["These values are for this defect alone, spread at random, with no clusters or precipitates. The higher concentrations may be far more than the crystal can dissolve.", "Scattering by the defect's spin, or by its hopping between equivalent distortions, is left out.", "Spin–orbit coupling is left out.", "In r²SCAN, the added resistivity at 1e20 per cm³ changes by 1.8% without the finest mesh of wavevectors, by relaxation times, and by 7.4% if the second neighbours' own force constants come from the strain alone.", "The pure crystal's own force constants and scattering rates were calculated once beforehand, in 65 core-hours, which the runs below leave out."], "on r²SCAN": ["One distortion of the atoms around the defect is nearly unstable, with 2.9% of its stiffness in the pure crystal. Small errors in the force constants then matter much, so these values are rough.", "Its highest filled level lies only 0.17 eV below the lowest empty one of that spin. The force constants are sensitive to that gap, and phonons may also scatter by exciting the electrons, which is left out."], "on HSE06": ["One distortion of the atoms around the defect is nearly unstable, with 3.5% of its stiffness in the pure crystal. Small errors in the force constants then matter much, so these values are rough."], "on PBEsol": ["Its highest filled level lies only 0.38 eV below the lowest empty one of that spin. The force constants are sensitive to that gap, and phonons may also scatter by exciting the electrons, which is left out."]}, "run_times": ["r²SCAN relaxation in VASP, 2 runs (64 to 216 atoms): 304 to 537 s each on 32 vCPUs (AMD EPYC, Intel Xeon).", "r²SCAN relaxation in VASP, 2 runs (64 atoms): 72 to 267 s each on 16 vCPUs (AMD EPYC).", "r²SCAN force constants in VASP (64 atoms): 968 s on 16 vCPUs (AMD EPYC).", "the change in the force constants, and the supercell's stability, 5 runs: 1 to 3 s each on 4 vCPUs (AMD EPYC, Intel Xeon).", "r²SCAN force constants in VASP, 5 runs (216 atoms): 1,350 to 2,930 s each on 32 vCPUs (AMD EPYC, Intel Xeon).", "the T-matrix, and the Boltzmann equation in phono3py, 3 runs: 255 to 308 s each on 16 vCPUs (AMD EPYC, Intel Xeon).", "the scattering's phase shifts, for any resonances, 3 runs: 77 to 89 s each on 16 vCPUs (AMD EPYC, Intel Xeon).", "HSE06 relaxation in VASP (64 atoms): 363 s on 16 vCPUs (AMD EPYC).", "HSE06 single point, with the orbitals' phases, in VASP (64 atoms): 290 s on 16 vCPUs (AMD EPYC).", "HSE06 force constants in VASP (64 atoms): 1,230 s on 16 vCPUs (Intel Xeon).", "PBEsol relaxation in VASP (64 atoms): 43 s on 16 vCPUs (AMD EPYC).", "PBEsol force constants in VASP (64 atoms): 399 s on 16 vCPUs (Intel Xeon)."]}